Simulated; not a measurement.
{"material": "amorphous Ti₀.₆Ga₀.₄O₁.₈ on 4H-SiC", "family": "amorphous insulators on GaN and silicon carbide", "design": {"channel": "4H-SiC", "host": "Ti", "guest": "Ga", "share": 0.4, "nitrogen": 0}, "what": "one periodic stack of amorphous Ti₀.₆Ga₀.₄O₁.₈ and 4H-SiC(0001), with two interfaces", "formula": "Ga14Ti21C120H24O75Si120", "method": "Quenched from the melt with the learned potential PET-MAD, and partly relaxed in r²SCAN with the channel's inner planes held. The barriers use this stack's line-up, HSE06 edges for the channel, and dielectric-dependent PBE0 edges for the vibrating glass. The channel is two mirrored halves, whose backs are capped with hydrogen and face each other across a gap.", "check_against_measurements": {"summary": "Barriers for holes were compared with 18 photoemission values from three groups, mostly of simple oxides on GaN. A change of insulator within one group's values was 0.63 eV off, against 1.03 eV for predicting no change, but among the metal oxides alone it was hardly better than predicting no change. Barriers for electrons failed the same check (1.6 eV off, no better than no change), and oxynitrides, the interface's own dipole and the other properties are unchecked.", "properties": {"barrier for holes": {"bar": "missed, with an error in a change of 0.63 eV, where 0.5 was allowed and predicting no change gives 1.03", "least_change_taken_as_resolved": "0.65 eV"}}, "failed": {"barrier for electrons": "an error in a change of 1.63 eV, against a bar of 0.50 and 1.60 for predicting no change"}}, "known_limit": "Against 12 measured cases on GaN and SiC, ten of this method's conduction edges were within about 0.8 eV, as often high as low. MgO's was about 3 eV too low, and that of an oxide of Al and Ti 1.5 eV too high. So a change in the barrier for electrons between insulators was no better than predicting none.", "caveats": ["By our own rule, a cell is partly crystallised if its cations' strongest Bragg peak is over half a perfect crystal's. Glassy ones have 0.15 to 0.4 of it, and some lie between.", "The hybrid's gaps of these glasses can miss those of real films by about 2 eV either way. Silica's is 9.9 eV against a measured 8.9 (Afanas'ev and Stesmans, 2000), and MgO's barriers on GaN are 2.3 eV for holes and 0.1 for electrons, against a measured 1.2 and 2.8 (Supardan and colleagues, 2019)."], "quench_ps": 13.8, "partly_crystallised": false, "strongest_bragg_peak_of_the_cations": 0.36, "barriers_ev": {"electrons": -0.002, "holes": 2.023}, "r2scan_gap_at_one_k_point_ev": 1.924, "largest_force_left_ev_angstrom": 0.118, "structure_from_learned_potential": {"lattice_angstrom": [[9.228, 5.328, 0.0], [-9.228, 5.328, 0.0], [0.0, 0.0, 42.746]], "sites_fractional": [["Si", 0.9981, 0.5061, 0.641], ["Si", 0.1673, 0.8398, 0.6415], ["Si", 0.9966, 0.0031, 0.6428], ["Si", 0.1639, 0.3358, 0.6413], ["Si", 0.3313, 0.6688, 0.6401], ["Si", 0.3295, 0.1699, 0.6418], ["Si", 0.4978, 0.5037, 0.6403], ["Si", 0.6636, 0.835, 0.6407], ["Si", 0.4965, 0.0095, 0.6428], ["Si", 0.6655, 0.3371, 0.6408], ["Si", 0.8306, 0.6707, 0.6401], ["Si", 0.8267, 0.1699, 0.6426], ["C", 0.166, 0.6721, 0.6264], ["C", 0.3313, 0.0047, 0.6262], ["C", 0.1627, 0.1684, 0.627], ["C", 0.3303, 0.5011, 0.6257], ["C", 0.4981, 0.84, 0.6276], ["C", 0.4972, 0.3354, 0.627], ["C", 0.6647, 0.6693, 0.6253], ["C", 0.8314, 0.0042, 0.6275], ["C", 0.6634, 0.1698, 0.6263], ["C", 0.8306, 0.504, 0.6258], ["C", 0.9987, 0.8374, 0.6272], ["C", 0.9966, 0.3356, 0.6275], ["Si", 0.1666, 0.6679, 0.5824], ["Si", 0.3333, 0.0008, 0.5824], ["Si", 0.1658, 0.1667, 0.5826], ["Si", 0.3326, 0.4998, 0.582], ["Si", 0.4997, 0.8351, 0.5828], ["Si", 0.4994, 0.3333, 0.5825], ["Si", 0.6663, 0.6669, 0.5818], ["Si", 0.8333, 0.0011, 0.5829], ["Si", 0.6659, 0.1668, 0.5824], ["Si", 0.8327, 0.5006, 0.5821], ["Si", 1.0, 0.8343, 0.5826], ["Si", 0.9992, 0.3334, 0.5828], ["C", 0.1667, 0.5, 0.5676], ["C", 0.3333, 0.8333, 0.5676], ["C", 0.1667, 1.0, 0.5676], ["C", 0.3333, 0.3333, 0.5676], ["C", 0.5, 0.6667, 0.5676], ["C", 0.5, 0.1667, 0.5676], ["C", 0.6667, 0.5, 0.5676], ["C", 0.8333, 0.8333, 0.5676], ["C", 0.6667, 1.0, 0.5676], ["C", 0.8333, 0.3333, 0.5676], ["C", 0.0, 0.6667, 0.5676], ["C", 0.0, 0.1667, 0.5676], ["Si", 0.1667, 0.5, 0.5233], ["Si", 0.3333, 0.8333, 0.5233], ["Si", 0.1667, 1.0, 0.5233], ["Si", 0.3333, 0.3333, 0.5233], ["Si", 0.5, 0.6667, 0.5233], ["Si", 0.5, 0.1667, 0.5233], ["Si", 0.6667, 0.5, 0.5233], ["Si", 0.8333, 0.8333, 0.5233], ["Si", 0.6667, 1.0, 0.5233], ["Si", 0.8333, 0.3333, 0.5233], ["Si", 0.0, 0.6667, 0.5233], ["Si", 0.0, 0.1667, 0.5233], ["C", 0.1667, 0.6667, 0.5085], ["C", 0.3333, 0.0, 0.5085], ["C", 0.1667, 0.1667, 0.5085], ["C", 0.3333, 0.5, 0.5085], ["C", 0.5, 0.8333, 0.5085], ["C", 0.5, 0.3333, 0.5085], ["C", 0.6667, 0.6667, 0.5085], ["C", 0.8333, 0.0, 0.5085], ["C", 0.6667, 0.1667, 0.5085], ["C", 0.8333, 0.5, 0.5085], ["C", 0.0, 0.8333, 0.5085], ["C", 0.0, 0.3333, 0.5085], ["Si", 0.1667, 0.6667, 0.4644], ["Si", 0.3333, 0.0, 0.4644], ["Si", 0.1667, 0.1667, 0.4644], ["Si", 0.3333, 0.5, 0.4644], ["Si", 0.5, 0.8333, 0.4644], ["Si", 0.5, 0.3333, 0.4644], ["Si", 0.6667, 0.6667, 0.4644], ["Si", 0.8333, 0.0, 0.4644], ["Si", 0.6667, 0.1667, 0.4644], ["Si", 0.8333, 0.5, 0.4644], ["Si", 0.0, 0.8333, 0.4644], ["Si", 0.0, 0.3333, 0.4644], ["C", 1.0, 0.5, 0.4498], ["C", 0.1667, 0.8333, 0.4498], ["C", 0.0, 0.0, 0.4498], ["C", 0.1667, 0.3333, 0.4498], ["C", 0.3333, 0.6667, 0.4498], ["C", 0.3333, 0.1667, 0.4498], ["C", 0.5, 0.5, 0.4498], ["C", 0.6667, 0.8333, 0.4498], ["C", 0.5, 1.0, 0.4498], ["C", 0.6667, 0.3333, 0.4498], ["C", 0.8333, 0.6667, 0.4498], ["C", 0.8333, 0.1667, 0.4498], ["Si", 1.0, 0.5, 0.4055], ["Si", 0.1667, 0.8333, 0.4055], ["Si", 0.0, 0.0, 0.4055], ["Si", 0.1667, 0.3333, 0.4055], ["Si", 0.3333, 0.6667, 0.4055], ["Si", 0.3333, 0.1667, 0.4055], ["Si", 0.5, 0.5, 0.4055], ["Si", 0.6667, 0.8333, 0.4055], ["Si", 0.5, 1.0, 0.4055], ["Si", 0.6667, 0.3333, 0.4055], ["Si", 0.8333, 0.6667, 0.4055], ["Si", 0.8333, 0.1667, 0.4055], ["C", 0.1667, 0.6667, 0.3907], ["C", 0.3333, 0.0, 0.3907], ["C", 0.1667, 0.1667, 0.3907], ["C", 0.3333, 0.5, 0.3907], ["C", 0.5, 0.8333, 0.3907], ["C", 0.5, 0.3333, 0.3907], ["C", 0.6667, 0.6667, 0.3907], ["C", 0.8333, 0.0, 0.3907], ["C", 0.6667, 0.1667, 0.3907], ["C", 0.8333, 0.5, 0.3907], ["C", 0.0, 0.8333, 0.3907], ["C", 0.0, 0.3333, 0.3907], ["H", 0.1667, 0.6667, 0.3657], ["H", 0.3333, 0.0, 0.3657], ["H", 0.1667, 0.1667, 0.3657], ["H", 0.3333, 0.5, 0.3657], ["H", 0.5, 0.8333, 0.3657], ["H", 0.5, 0.3333, 0.3657], ["H", 0.6667, 0.6667, 0.3657], ["H", 0.8333, 0.0, 0.3657], ["H", 0.6667, 0.1667, 0.3657], ["H", 0.8333, 0.5, 0.3657], ["H", 0.0, 0.8333, 0.3657], ["H", 0.0, 0.3333, 0.3657], ["Si", 0.0051, 0.4988, 0.9985], ["Si", 0.1732, 0.8351, 0.0004], ["Si", 0.0031, 0.0008, 0.9998], ["Si", 0.1704, 0.3361, 0.0002], ["Si", 0.3373, 0.6707, 0.999], ["Si", 0.3393, 0.1724, 0.0005], ["Si", 0.5066, 0.5054, 0.9999], ["Si", 0.6711, 0.8351, 0.9984], ["Si", 0.5018, 0.0047, 0.0011], ["Si", 0.6712, 0.3404, 0.999], ["Si", 0.8433, 0.6697, 0.9994], ["Si", 0.8342, 0.1654, 0.0001], ["C", 0.1693, 0.6667, 0.0144], ["C", 0.336, 0.0041, 0.0152], ["C", 0.1708, 0.1699, 0.0141], ["C", 0.3371, 0.5034, 0.0141], ["C", 0.504, 0.8372, 0.014], ["C", 0.5049, 0.3376, 0.0151], ["C", 0.6739, 0.6699, 0.0137], ["C", 0.8359, 0.0006, 0.0145], ["C", 0.6693, 0.1714, 0.014], ["C", 0.8387, 0.5013, 0.0137], ["C", 0.0058, 0.8355, 0.0149], ["C", 0.0025, 0.3325, 0.0142], ["Si", 0.1668, 0.6664, 0.0586], ["Si", 0.3335, 0.0007, 0.0592], ["Si", 0.1674, 0.1673, 0.0587], ["Si", 0.3338, 0.5007, 0.0586], ["Si", 0.5007, 0.8339, 0.0585], ["Si", 0.501, 0.3342, 0.059], ["Si", 0.6681, 0.6674, 0.0584], ["Si", 0.8335, 0.9998, 0.0586], ["Si", 0.667, 0.1677, 0.0587], ["Si", 0.8342, 0.5002, 0.0584], ["Si", 0.0007, 0.8334, 0.0589], ["Si", 0.0006, 0.3332, 0.0587], ["C", 0.1667, 0.5, 0.0735], ["C", 0.3333, 0.8333, 0.0735], ["C", 0.1667, 1.0, 0.0735], ["C", 0.3333, 0.3333, 0.0735], ["C", 0.5, 0.6667, 0.0735], ["C", 0.5, 0.1667, 0.0735], ["C", 0.6667, 0.5, 0.0735], ["C", 0.8333, 0.8333, 0.0735], ["C", 0.6667, 1.0, 0.0735], ["C", 0.8333, 0.3333, 0.0735], ["C", 0.0, 0.6667, 0.0735], ["C", 0.0, 0.1667, 0.0735], ["Si", 0.1667, 0.5, 0.1178], ["Si", 0.3333, 0.8333, 0.1178], ["Si", 0.1667, 1.0, 0.1178], ["Si", 0.3333, 0.3333, 0.1178], ["Si", 0.5, 0.6667, 0.1178], ["Si", 0.5, 0.1667, 0.1178], ["Si", 0.6667, 0.5, 0.1178], ["Si", 0.8333, 0.8333, 0.1178], ["Si", 0.6667, 1.0, 0.1178], ["Si", 0.8333, 0.3333, 0.1178], ["Si", 0.0, 0.6667, 0.1178], ["Si", 0.0, 0.1667, 0.1178], ["C", 0.1667, 0.6667, 0.1326], ["C", 0.3333, 0.0, 0.1326], ["C", 0.1667, 0.1667, 0.1326], ["C", 0.3333, 0.5, 0.1326], ["C", 0.5, 0.8333, 0.1326], ["C", 0.5, 0.3333, 0.1326], ["C", 0.6667, 0.6667, 0.1326], ["C", 0.8333, 0.0, 0.1326], ["C", 0.6667, 0.1667, 0.1326], ["C", 0.8333, 0.5, 0.1326], ["C", 0.0, 0.8333, 0.1326], ["C", 0.0, 0.3333, 0.1326], ["Si", 0.1667, 0.6667, 0.1767], ["Si", 0.3333, 0.0, 0.1767], ["Si", 0.1667, 0.1667, 0.1767], ["Si", 0.3333, 0.5, 0.1767], ["Si", 0.5, 0.8333, 0.1767], ["Si", 0.5, 0.3333, 0.1767], ["Si", 0.6667, 0.6667, 0.1767], ["Si", 0.8333, 0.0, 0.1767], ["Si", 0.6667, 0.1667, 0.1767], ["Si", 0.8333, 0.5, 0.1767], ["Si", 0.0, 0.8333, 0.1767], ["Si", 0.0, 0.3333, 0.1767], ["C", 1.0, 0.5, 0.1913], ["C", 0.1667, 0.8333, 0.1913], ["C", 0.0, 0.0, 0.1913], ["C", 0.1667, 0.3333, 0.1913], ["C", 0.3333, 0.6667, 0.1913], ["C", 0.3333, 0.1667, 0.1913], ["C", 0.5, 0.5, 0.1913], ["C", 0.6667, 0.8333, 0.1913], ["C", 0.5, 1.0, 0.1913], ["C", 0.6667, 0.3333, 0.1913], ["C", 0.8333, 0.6667, 0.1913], ["C", 0.8333, 0.1667, 0.1913], ["Si", 1.0, 0.5, 0.2356], ["Si", 0.1667, 0.8333, 0.2356], ["Si", 0.0, 0.0, 0.2356], ["Si", 0.1667, 0.3333, 0.2356], ["Si", 0.3333, 0.6667, 0.2356], ["Si", 0.3333, 0.1667, 0.2356], ["Si", 0.5, 0.5, 0.2356], ["Si", 0.6667, 0.8333, 0.2356], ["Si", 0.5, 1.0, 0.2356], ["Si", 0.6667, 0.3333, 0.2356], ["Si", 0.8333, 0.6667, 0.2356], ["Si", 0.8333, 0.1667, 0.2356], ["C", 0.1667, 0.6667, 0.2504], ["C", 0.3333, 0.0, 0.2504], ["C", 0.1667, 0.1667, 0.2504], ["C", 0.3333, 0.5, 0.2504], ["C", 0.5, 0.8333, 0.2504], ["C", 0.5, 0.3333, 0.2504], ["C", 0.6667, 0.6667, 0.2504], ["C", 0.8333, 0.0, 0.2504], ["C", 0.6667, 0.1667, 0.2504], ["C", 0.8333, 0.5, 0.2504], ["C", 0.0, 0.8333, 0.2504], ["C", 0.0, 0.3333, 0.2504], ["H", 0.1667, 0.6667, 0.2754], ["H", 0.3333, 0.0, 0.2754], ["H", 0.1667, 0.1667, 0.2754], ["H", 0.3333, 0.5, 0.2754], ["H", 0.5, 0.8333, 0.2754], ["H", 0.5, 0.3333, 0.2754], ["H", 0.6667, 0.6667, 0.2754], ["H", 0.8333, 0.0, 0.2754], ["H", 0.6667, 0.1667, 0.2754], ["H", 0.8333, 0.5, 0.2754], ["H", 0.0, 0.8333, 0.2754], ["H", 0.0, 0.3333, 0.2754], ["O", 0.2268, 0.3464, 0.8484], ["O", 0.621, 0.0214, 0.7341], ["Ga", 0.8173, 0.9505, 0.8612], ["Ti", 0.3124, 0.0121, 0.7067], ["O", 0.9493, 0.5701, 0.9031], ["Ga", 0.0256, 0.8487, 0.9436], ["O", 0.1798, 0.3405, 0.9603], ["Ti", 0.5648, 0.2099, 0.8714], ["O", 0.8107, 0.3625, 0.7307], ["O", 0.9331, 0.1362, 0.8454], ["O", 0.7075, 0.3718, 0.7904], ["Ti", 0.6391, 0.6745, 0.7054], ["O", 0.7535, 0.6457, 0.789], ["O", 0.801, 0.1671, 0.6807], ["O", 0.5297, 0.7641, 0.7822], ["O", 0.0076, 0.4844, 0.9605], ["O", 0.9968, 0.0048, 0.6816], ["O", 0.4799, 0.3897, 0.7837], ["O", 0.4934, 0.6771, 0.8952], ["Ti", 0.2732, 0.2087, 0.8248], ["O", 0.4846, 0.6388, 0.7284], ["O", 0.7437, 0.6665, 0.9101], ["O", 0.4451, 0.0022, 0.8603], ["O", 0.9941, 0.5199, 0.6782], ["O", 0.6682, 0.1827, 0.9098], ["Ga", 0.9679, 0.8504, 0.7121], ["O", 0.5416, 0.0455, 0.7907], ["Ga", 0.8126, 0.5278, 0.7612], ["Ga", 0.7139, 0.7852, 0.7732], ["Ti", 0.0726, 0.4162, 0.7633], ["O", 0.5504, 0.9137, 0.9138], ["O", 0.5153, 0.5432, 0.84], ["O", 0.1789, 0.4949, 0.8972], ["Ga", 0.6532, 0.7703, 0.9209], ["O", 0.6782, 0.3426, 0.6791], ["O", 0.1768, 0.5348, 0.7303], ["O", 0.6328, 0.8981, 0.8498], ["Ti", 0.1375, 0.1895, 0.7142], ["Ti", 0.6125, 0.4814, 0.8172], ["O", 0.3381, 0.6786, 0.961], ["O", 0.1283, 0.1703, 0.7972], ["O", 0.8051, 0.9519, 0.9039], ["Ti", 0.104, 0.6197, 0.8791], ["O", 0.4889, 0.1934, 0.7386], ["Ga", 0.843, 0.5097, 0.7001], ["Ga", 0.3516, 0.352, 0.9428], ["O", 0.2063, 0.0694, 0.8527], ["O", 0.4992, 0.5155, 0.6784], ["Ti", 0.7626, 0.0907, 0.9226], ["O", 0.3274, 0.6534, 0.6778], ["Ga", 0.3548, 0.6476, 0.8059], ["Ti", 0.7672, 0.5227, 0.9209], ["Ti", 0.3765, 0.5098, 0.8736], ["O", 0.0372, 0.2329, 0.741], ["Ti", 0.1362, 0.7513, 0.765], ["Ti", 0.3103, 0.5225, 0.7071], ["Ga", 0.4873, 0.3695, 0.7399], ["O", 0.672, 0.8385, 0.9607], ["Ti", 0.4817, 0.9042, 0.7633], ["O", 0.1794, 0.8643, 0.68], ["Ga", 0.5214, 0.1809, 0.9384], ["O", 0.8842, 0.8415, 0.8437], ["O", 0.489, 0.0383, 0.6812], ["O", 0.6722, 0.5157, 0.729], ["O", 0.2212, 0.4742, 0.7883], ["O", 0.9157, 0.2876, 0.7931], ["O", 0.32, 0.1025, 0.7948], ["O", 0.2911, 0.764, 0.787], ["O", 0.1837, 0.8399, 0.9618], ["O", 0.8696, 0.6729, 0.961], ["O", 0.8203, 0.964, 0.7887], ["Ga", 0.0724, 0.3983, 0.9335], ["O", 0.3566, 0.1922, 0.9613], ["O", 0.8249, 0.1581, 0.9619], ["O", 0.3386, 0.6656, 0.8483], ["O", 0.2705, 0.7908, 0.8996], ["O", 0.6615, 0.8173, 0.6783], ["O", 0.5005, 0.2806, 0.8354], ["O", 0.6331, 0.3852, 0.8952], ["O", 0.3598, 0.379, 0.902], ["O", 0.3127, 0.8875, 0.7381], ["O", 0.9537, 0.2449, 0.9064], ["O", 0.0061, 0.9922, 0.9621], ["O", 0.107, 0.7637, 0.8525], ["Ti", 0.2448, 0.9619, 0.8812], ["Ti", 0.6826, 0.1849, 0.7101], ["O", 0.146, 0.0176, 0.7274], ["O", 0.8276, 0.6729, 0.6795], ["O", 0.3141, 0.3458, 0.7268], ["O", 0.3971, 0.1205, 0.9041], ["O", 0.0921, 0.9089, 0.905], ["Ti", 0.8492, 0.3832, 0.8225], ["Ga", 0.3718, 0.8355, 0.9379], ["Ga", 0.0529, 0.3132, 0.8673], ["O", 0.8178, 0.5428, 0.8354], ["O", 0.6662, 0.348, 0.9598], ["O", 0.7263, 0.2455, 0.8472], ["O", 0.7906, 0.8102, 0.7321], ["O", 0.969, 0.6861, 0.7314], ["Ti", 0.9485, 0.134, 0.8014], ["O", 0.9996, 0.5511, 0.7773], ["O", 0.4878, 0.013, 0.9622], ["O", 0.0578, 0.8237, 0.7901], ["Ti", 0.4755, 0.8456, 0.8714], ["Ti", 0.9526, 0.7411, 0.8273], ["Ti", 0.5014, 0.1928, 0.7866], ["O", 0.0173, 0.457, 0.8489], ["O", 0.3189, 0.1641, 0.6802], ["O", 0.1685, 0.3355, 0.6801], ["O", 0.5064, 0.5049, 0.9617]]}, "structure_after_r2scan": {"lattice_angstrom": [[9.228, 5.328, 0.0], [-9.228, 5.328, 0.0], [0.0, 0.0, 42.746]], "sites_fractional": [["Si", 0.997, 0.5014, 0.6412], ["Si", 0.1662, 0.8345, 0.641], ["Si", 0.996, 0.9988, 0.6427], ["Si", 0.1633, 0.3316, 0.641], ["Si", 0.3295, 0.6639, 0.6405], ["Si", 0.3281, 0.1652, 0.6421], ["Si", 0.497, 0.4997, 0.6403], ["Si", 0.6635, 0.8313, 0.6409], ["Si", 0.4958, 0.0048, 0.642], ["Si", 0.6643, 0.3327, 0.6407], ["Si", 0.8302, 0.6667, 0.6402], ["Si", 0.8262, 0.1655, 0.6421], ["C", 0.1649, 0.6675, 0.6265], ["C", 0.3304, 0.0009, 0.6263], ["C", 0.1622, 0.1647, 0.6271], ["C", 0.3299, 0.4978, 0.6258], ["C", 0.4972, 0.8355, 0.6279], ["C", 0.4962, 0.3316, 0.6273], ["C", 0.6643, 0.666, 0.6256], ["C", 0.8307, 0.0002, 0.6276], ["C", 0.6628, 0.1662, 0.6261], ["C", 0.8299, 0.5004, 0.626], ["C", 0.9979, 0.8335, 0.6273], ["C", 0.9962, 0.3321, 0.6276], ["Si", 0.1663, 0.6669, 0.5823], ["Si", 0.3331, 0.0002, 0.5823], ["Si", 0.1657, 0.166, 0.5826], ["Si", 0.3325, 0.4992, 0.582], ["Si", 0.4995, 0.8342, 0.5828], ["Si", 0.4991, 0.3326, 0.5826], ["Si", 0.6663, 0.6663, 0.5819], ["Si", 0.8332, 0.0003, 0.5828], ["Si", 0.6659, 0.1663, 0.5822], ["Si", 0.8325, 0.5, 0.5821], ["Si", 0.9998, 0.8335, 0.5825], ["Si", 0.9991, 0.3328, 0.5828], ["C", 0.1667, 0.5, 0.5676], ["C", 0.3333, 0.8333, 0.5676], ["C", 0.1667, 1.0, 0.5676], ["C", 0.3333, 0.3333, 0.5676], ["C", 0.5, 0.6667, 0.5676], ["C", 0.5, 0.1667, 0.5676], ["C", 0.6667, 0.5, 0.5676], ["C", 0.8333, 0.8333, 0.5676], ["C", 0.6667, 1.0, 0.5676], ["C", 0.8333, 0.3333, 0.5676], ["C", 0.0, 0.6667, 0.5676], ["C", 0.0, 0.1667, 0.5676], ["Si", 0.1667, 0.5, 0.5233], ["Si", 0.3333, 0.8333, 0.5233], ["Si", 0.1667, 1.0, 0.5233], ["Si", 0.3333, 0.3333, 0.5233], ["Si", 0.5, 0.6667, 0.5233], ["Si", 0.5, 0.1667, 0.5233], ["Si", 0.6667, 0.5, 0.5233], ["Si", 0.8333, 0.8333, 0.5233], ["Si", 0.6667, 1.0, 0.5233], ["Si", 0.8333, 0.3333, 0.5233], ["Si", 0.0, 0.6667, 0.5233], ["Si", 0.0, 0.1667, 0.5233], ["C", 0.1667, 0.6667, 0.5085], ["C", 0.3333, 0.0, 0.5085], ["C", 0.1667, 0.1667, 0.5085], ["C", 0.3333, 0.5, 0.5085], ["C", 0.5, 0.8333, 0.5085], ["C", 0.5, 0.3333, 0.5085], ["C", 0.6667, 0.6667, 0.5085], ["C", 0.8333, 0.0, 0.5085], ["C", 0.6667, 0.1667, 0.5085], ["C", 0.8333, 0.5, 0.5085], ["C", 0.0, 0.8333, 0.5085], ["C", 0.0, 0.3333, 0.5085], ["Si", 0.1667, 0.6667, 0.4644], ["Si", 0.3333, 0.0, 0.4644], ["Si", 0.1667, 0.1667, 0.4644], ["Si", 0.3333, 0.5, 0.4644], ["Si", 0.5, 0.8333, 0.4644], ["Si", 0.5, 0.3333, 0.4644], ["Si", 0.6667, 0.6667, 0.4644], ["Si", 0.8333, 0.0, 0.4644], ["Si", 0.6667, 0.1667, 0.4644], ["Si", 0.8333, 0.5, 0.4644], ["Si", 0.0, 0.8333, 0.4644], ["Si", 0.0, 0.3333, 0.4644], ["C", 1.0, 0.5, 0.4498], ["C", 0.1667, 0.8333, 0.4498], ["C", 0.0, 0.0, 0.4498], ["C", 0.1667, 0.3333, 0.4498], ["C", 0.3333, 0.6667, 0.4498], ["C", 0.3333, 0.1667, 0.4498], ["C", 0.5, 0.5, 0.4498], ["C", 0.6667, 0.8333, 0.4498], ["C", 0.5, 1.0, 0.4498], ["C", 0.6667, 0.3333, 0.4498], ["C", 0.8333, 0.6667, 0.4498], ["C", 0.8333, 0.1667, 0.4498], ["Si", 1.0, 0.5, 0.4055], ["Si", 0.1667, 0.8333, 0.4055], ["Si", 0.0, 0.0, 0.4055], ["Si", 0.1667, 0.3333, 0.4055], ["Si", 0.3333, 0.6667, 0.4055], ["Si", 0.3333, 0.1667, 0.4055], ["Si", 0.5, 0.5, 0.4055], ["Si", 0.6667, 0.8333, 0.4055], ["Si", 0.5, 1.0, 0.4055], ["Si", 0.6667, 0.3333, 0.4055], ["Si", 0.8333, 0.6667, 0.4055], ["Si", 0.8333, 0.1667, 0.4055], ["C", 0.1667, 0.6667, 0.3907], ["C", 0.3333, 0.0, 0.3907], ["C", 0.1667, 0.1667, 0.3907], ["C", 0.3333, 0.5, 0.3907], ["C", 0.5, 0.8333, 0.3907], ["C", 0.5, 0.3333, 0.3907], ["C", 0.6667, 0.6667, 0.3907], ["C", 0.8333, 0.0, 0.3907], ["C", 0.6667, 0.1667, 0.3907], ["C", 0.8333, 0.5, 0.3907], ["C", 0.0, 0.8333, 0.3907], ["C", 0.0, 0.3333, 0.3907], ["H", 0.1667, 0.6667, 0.3657], ["H", 0.3333, 0.0, 0.3657], ["H", 0.1667, 0.1667, 0.3657], ["H", 0.3333, 0.5, 0.3657], ["H", 0.5, 0.8333, 0.3657], ["H", 0.5, 0.3333, 0.3657], ["H", 0.6667, 0.6667, 0.3657], ["H", 0.8333, 0.0, 0.3657], ["H", 0.6667, 0.1667, 0.3657], ["H", 0.8333, 0.5, 0.3657], ["H", 0.0, 0.8333, 0.3657], ["H", 0.0, 0.3333, 0.3657], ["Si", 0.0032, 0.4949, 0.9986], ["Si", 0.1718, 0.8322, 0.0005], ["Si", 0.0026, 0.998, 0.9997], ["Si", 0.1689, 0.3325, 0.0008], ["Si", 0.3355, 0.6676, 0.9994], ["Si", 0.3389, 0.1694, 0.0002], ["Si", 0.5041, 0.5026, 1.0], ["Si", 0.6699, 0.8337, 0.9988], ["Si", 0.5009, 0.0016, 0.0005], ["Si", 0.6702, 0.3358, 1.0], ["Si", 0.8405, 0.6655, 0.9996], ["Si", 0.8332, 0.1628, 0.0003], ["C", 0.1676, 0.6641, 0.0144], ["C", 0.3354, 0.0014, 0.0148], ["C", 0.17, 0.1666, 0.0141], ["C", 0.3356, 0.5007, 0.0143], ["C", 0.5031, 0.8348, 0.0141], ["C", 0.5038, 0.3355, 0.015], ["C", 0.6719, 0.6676, 0.0135], ["C", 0.8355, 0.9984, 0.0145], ["C", 0.6682, 0.1675, 0.0143], ["C", 0.8377, 0.4988, 0.014], ["C", 0.0041, 0.8325, 0.0148], ["C", 0.0014, 0.3297, 0.0145], ["Si", 0.1663, 0.6658, 0.0586], ["Si", 0.3334, 0.0003, 0.059], ["Si", 0.1672, 0.1665, 0.0587], ["Si", 0.3336, 0.5002, 0.0587], ["Si", 0.5006, 0.8337, 0.0585], ["Si", 0.5007, 0.3338, 0.0589], ["Si", 0.6677, 0.667, 0.0583], ["Si", 0.8335, 0.9994, 0.0586], ["Si", 0.6666, 0.1667, 0.0587], ["Si", 0.8342, 0.4998, 0.0585], ["Si", 0.0005, 0.8329, 0.0588], ["Si", 0.0002, 0.3327, 0.0588], ["C", 0.1667, 0.5, 0.0735], ["C", 0.3333, 0.8333, 0.0735], ["C", 0.1667, 1.0, 0.0735], ["C", 0.3333, 0.3333, 0.0735], ["C", 0.5, 0.6667, 0.0735], ["C", 0.5, 0.1667, 0.0735], ["C", 0.6667, 0.5, 0.0735], ["C", 0.8333, 0.8333, 0.0735], ["C", 0.6667, 1.0, 0.0735], ["C", 0.8333, 0.3333, 0.0735], ["C", 0.0, 0.6667, 0.0735], ["C", 0.0, 0.1667, 0.0735], ["Si", 0.1667, 0.5, 0.1178], ["Si", 0.3333, 0.8333, 0.1178], ["Si", 0.1667, 1.0, 0.1178], ["Si", 0.3333, 0.3333, 0.1178], ["Si", 0.5, 0.6667, 0.1178], ["Si", 0.5, 0.1667, 0.1178], ["Si", 0.6667, 0.5, 0.1178], ["Si", 0.8333, 0.8333, 0.1178], ["Si", 0.6667, 1.0, 0.1178], ["Si", 0.8333, 0.3333, 0.1178], ["Si", 0.0, 0.6667, 0.1178], ["Si", 0.0, 0.1667, 0.1178], ["C", 0.1667, 0.6667, 0.1326], ["C", 0.3333, 0.0, 0.1326], ["C", 0.1667, 0.1667, 0.1326], ["C", 0.3333, 0.5, 0.1326], ["C", 0.5, 0.8333, 0.1326], ["C", 0.5, 0.3333, 0.1326], ["C", 0.6667, 0.6667, 0.1326], ["C", 0.8333, 0.0, 0.1326], ["C", 0.6667, 0.1667, 0.1326], ["C", 0.8333, 0.5, 0.1326], ["C", 0.0, 0.8333, 0.1326], ["C", 0.0, 0.3333, 0.1326], ["Si", 0.1667, 0.6667, 0.1767], ["Si", 0.3333, 0.0, 0.1767], ["Si", 0.1667, 0.1667, 0.1767], ["Si", 0.3333, 0.5, 0.1767], ["Si", 0.5, 0.8333, 0.1767], ["Si", 0.5, 0.3333, 0.1767], ["Si", 0.6667, 0.6667, 0.1767], ["Si", 0.8333, 0.0, 0.1767], ["Si", 0.6667, 0.1667, 0.1767], ["Si", 0.8333, 0.5, 0.1767], ["Si", 0.0, 0.8333, 0.1767], ["Si", 0.0, 0.3333, 0.1767], ["C", 1.0, 0.5, 0.1913], ["C", 0.1667, 0.8333, 0.1913], ["C", 0.0, 0.0, 0.1913], ["C", 0.1667, 0.3333, 0.1913], ["C", 0.3333, 0.6667, 0.1913], ["C", 0.3333, 0.1667, 0.1913], ["C", 0.5, 0.5, 0.1913], ["C", 0.6667, 0.8333, 0.1913], ["C", 0.5, 1.0, 0.1913], ["C", 0.6667, 0.3333, 0.1913], ["C", 0.8333, 0.6667, 0.1913], ["C", 0.8333, 0.1667, 0.1913], ["Si", 1.0, 0.5, 0.2356], ["Si", 0.1667, 0.8333, 0.2356], ["Si", 0.0, 0.0, 0.2356], ["Si", 0.1667, 0.3333, 0.2356], ["Si", 0.3333, 0.6667, 0.2356], ["Si", 0.3333, 0.1667, 0.2356], ["Si", 0.5, 0.5, 0.2356], ["Si", 0.6667, 0.8333, 0.2356], ["Si", 0.5, 1.0, 0.2356], ["Si", 0.6667, 0.3333, 0.2356], ["Si", 0.8333, 0.6667, 0.2356], ["Si", 0.8333, 0.1667, 0.2356], ["C", 0.1667, 0.6667, 0.2504], ["C", 0.3333, 0.0, 0.2504], ["C", 0.1667, 0.1667, 0.2504], ["C", 0.3333, 0.5, 0.2504], ["C", 0.5, 0.8333, 0.2504], ["C", 0.5, 0.3333, 0.2504], ["C", 0.6667, 0.6667, 0.2504], ["C", 0.8333, 0.0, 0.2504], ["C", 0.6667, 0.1667, 0.2504], ["C", 0.8333, 0.5, 0.2504], ["C", 0.0, 0.8333, 0.2504], ["C", 0.0, 0.3333, 0.2504], ["H", 0.1667, 0.6667, 0.2754], ["H", 0.3333, 0.0, 0.2754], ["H", 0.1667, 0.1667, 0.2754], ["H", 0.3333, 0.5, 0.2754], ["H", 0.5, 0.8333, 0.2754], ["H", 0.5, 0.3333, 0.2754], ["H", 0.6667, 0.6667, 0.2754], ["H", 0.8333, 0.0, 0.2754], ["H", 0.6667, 0.1667, 0.2754], ["H", 0.8333, 0.5, 0.2754], ["H", 0.0, 0.8333, 0.2754], ["H", 0.0, 0.3333, 0.2754], ["O", 0.2154, 0.312, 0.8495], ["O", 0.6143, 0.0039, 0.7324], ["Ga", 0.8079, 0.9121, 0.8631], ["Ti", 0.3098, 0.9958, 0.7064], ["O", 0.9239, 0.5305, 0.9034], ["Ga", 0.0175, 0.839, 0.9441], ["O", 0.1746, 0.3315, 0.9611], ["Ti", 0.5464, 0.1574, 0.8712], ["O", 0.8016, 0.3459, 0.7307], ["O", 0.9263, 0.0991, 0.8478], ["O", 0.6966, 0.3329, 0.791], ["Ti", 0.6385, 0.6683, 0.7051], ["O", 0.7543, 0.6141, 0.7902], ["O", 0.7996, 0.1575, 0.6804], ["O", 0.5306, 0.7374, 0.7828], ["O", 0.0021, 0.4742, 0.9607], ["O", 0.9973, 0.9967, 0.6817], ["O", 0.4787, 0.3612, 0.7841], ["O", 0.4726, 0.6424, 0.8963], ["Ti", 0.2653, 0.1752, 0.8256], ["O", 0.4831, 0.6362, 0.7277], ["O", 0.7137, 0.6264, 0.9112], ["O", 0.4329, 0.965, 0.8593], ["O", 0.9911, 0.5095, 0.6785], ["O", 0.6606, 0.1451, 0.9085], ["Ga", 0.9664, 0.8348, 0.712], ["O", 0.5298, 0.0093, 0.7888], ["Ga", 0.8038, 0.4916, 0.7614], ["Ga", 0.714, 0.7546, 0.7745], ["Ti", 0.0708, 0.3877, 0.7635], ["O", 0.5335, 0.8793, 0.9142], ["O", 0.5117, 0.512, 0.8412], ["O", 0.1578, 0.4599, 0.8986], ["Ga", 0.6289, 0.7352, 0.9235], ["O", 0.6754, 0.3341, 0.6792], ["O", 0.175, 0.517, 0.7317], ["O", 0.6232, 0.8608, 0.8514], ["Ti", 0.141, 0.1757, 0.7123], ["Ti", 0.6049, 0.4432, 0.8186], ["O", 0.3364, 0.6745, 0.9616], ["O", 0.1219, 0.1393, 0.7978], ["O", 0.7884, 0.9149, 0.9054], ["Ti", 0.0825, 0.5804, 0.881], ["O", 0.4823, 0.1742, 0.737], ["Ga", 0.8394, 0.4981, 0.7001], ["Ga", 0.346, 0.3463, 0.9432], ["O", 0.1949, 0.0314, 0.852], ["O", 0.4982, 0.5095, 0.6786], ["Ti", 0.7456, 0.0519, 0.9253], ["O", 0.3227, 0.6449, 0.6783], ["Ga", 0.3528, 0.6204, 0.8049], ["Ti", 0.7495, 0.4926, 0.9235], ["Ti", 0.369, 0.4772, 0.8723], ["O", 0.0378, 0.2151, 0.7392], ["Ti", 0.1283, 0.7207, 0.7638], ["Ti", 0.308, 0.5118, 0.7067], ["Ga", 0.4842, 0.3537, 0.7396], ["O", 0.6737, 0.8409, 0.9605], ["Ti", 0.4765, 0.8715, 0.7608], ["O", 0.1777, 0.8523, 0.6798], ["Ga", 0.5188, 0.1783, 0.9364], ["O", 0.8712, 0.8, 0.8452], ["O", 0.4887, 0.0305, 0.6807], ["O", 0.6678, 0.5015, 0.73], ["O", 0.2181, 0.4429, 0.7887], ["O", 0.9128, 0.2565, 0.7939], ["O", 0.3215, 0.0798, 0.7953], ["O", 0.2884, 0.7308, 0.784], ["O", 0.1801, 0.8352, 0.9616], ["O", 0.8628, 0.6647, 0.9611], ["O", 0.8183, 0.9309, 0.7916], ["Ga", 0.0458, 0.3638, 0.9353], ["O", 0.3576, 0.1892, 0.961], ["O", 0.826, 0.1559, 0.9621], ["O", 0.3324, 0.6313, 0.8475], ["O", 0.2517, 0.7557, 0.9], ["O", 0.6634, 0.813, 0.6788], ["O", 0.4916, 0.2521, 0.8394], ["O", 0.5999, 0.3336, 0.904], ["O", 0.35, 0.3504, 0.902], ["O", 0.3092, 0.8694, 0.7375], ["O", 0.942, 0.2073, 0.9081], ["O", 0.0061, 0.9876, 0.962], ["O", 0.0904, 0.7222, 0.8528], ["Ti", 0.224, 0.9192, 0.8815], ["Ti", 0.6759, 0.1674, 0.7086], ["O", 0.1457, 0.0031, 0.727], ["O", 0.8268, 0.6665, 0.68], ["O", 0.3147, 0.336, 0.727], ["O", 0.3776, 0.0647, 0.9054], ["O", 0.069, 0.8729, 0.9041], ["Ti", 0.8384, 0.3426, 0.8235], ["Ga", 0.3595, 0.8269, 0.938], ["Ga", 0.0435, 0.2783, 0.87], ["O", 0.8056, 0.5023, 0.8362], ["O", 0.6675, 0.3387, 0.9611], ["O", 0.7115, 0.203, 0.847], ["O", 0.7905, 0.7943, 0.7332], ["O", 0.9677, 0.6685, 0.731], ["Ti", 0.9431, 0.1024, 0.8042], ["O", 0.9917, 0.5208, 0.7769], ["O", 0.4894, 0.0084, 0.9616], ["O", 0.0558, 0.791, 0.7909], ["Ti", 0.4633, 0.8057, 0.8719], ["Ti", 0.939, 0.7024, 0.8268], ["Ti", 0.4976, 0.161, 0.7827], ["O", 0.0017, 0.4172, 0.8504], ["O", 0.3145, 0.1535, 0.6807], ["O", 0.1702, 0.3287, 0.6799], ["O", 0.5012, 0.503, 0.9615]]}, "definitions": "The barrier for holes is the channel's valence edge less the insulator's, and that for electrons is the insulator's conduction edge less the channel's. By our own rule, the glass's valence edge passes over one filled level for every 20 anions, which in oxides usually puts it 0.2 to 0.7 eV under the highest, and with nitrogen can put it further. Its conduction edge passes over up to as many empty levels that are spread over fewer than ten atoms.", "run_times": ["r²SCAN and HSE06 on the channel's crystal (8 atoms): 8 s on 16 vCPUs (Intel Xeon).", "melt, quench and vibrations of the glass with PET-MAD, 6 runs (112 atoms): 2,426 to 2,593 s each on 4 vCPUs (AMD EPYC).", "r²SCAN relaxation of the glass in the DFT code, 6 runs (112 atoms): 169 to 519 s each on 16 vCPUs (AMD EPYC).", "levels of the glass in the DFT code, once with HSE06 and twice with dielectric-dependent PBE0, 6 runs (112 atoms): 354 to 638 s each on 16 vCPUs (AMD EPYC).", "melt and quench of the insulator on the channel with PET-MAD, 10 runs (278 atoms): 991 to 1,732 s each on 16 vCPUs (AMD EPYC, Intel Xeon).", "r²SCAN relaxation of the stack in the DFT code, 10 runs (374 atoms): 245 to 573 s each on 16 vCPUs (Intel Xeon)."]}